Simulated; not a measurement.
{"formula": "Ti2ZnN", "space_group": "P6_3/mmc", "property": "surface energy and work function", "of": {"face": "(1 0 -1 1)", "termination": "half a plane of N, with Zn at 0.21 Å beneath it as cut"}, "method": {"name": "r²SCAN on a slab", "program": "dft", "known_error": "In our r²SCAN tests, work functions were 0.2 eV too low on average and up to 0.7 (37 faces of 16 crystals), and five elements' mean surface energies within 21% of measurement; compounds' are untested."}, "notes": ["The surface stress is rough: in our test on one face of a metal, it went from 0.8 to 1.9 N/m with the mesh and the thickness.", "The cut leaves half of one plane on each side, and a face that ends in a whole plane can have very different values.", "The cut breaks 27.0 Ti–Ti (2.84 to 3.00 Å), 12.3 Ti–N (2.07 Å), 9.8 Ti–Zn (2.80 Å) and 9.8 Zn–Zn (3.00 Å) bonds per nm², for the two new faces together.", "The slab is bare and stoichiometric. A learned potential (PET-OMat) chose its cut and starting positions, from which r²SCAN relaxed it. A reconstruction may have been missed, and no other thickness was tried."], "caution": "Some of these results are doubtful; see the notes after them.", "values": {"surface_energy_J_per_m2": 1.94, "work_function_eV": 3.83, "tensile_surface_stress_averaged_over_directions_N_per_m": -0.1, "outer_atoms_move_out_from_slab_middle_A": {"N": -0.23}}, "structure": {"cell": {"a": 3.005, "c": 13.302}, "sites": [["Ti", "4f", "1/3", "2/3", 0.5846], ["Zn", "2c", "1/3", "2/3", 0.25], ["N", "2a", 0, 0, 0]], "relaxed_in": "r²SCAN", "starting_structure": "a calculated one from the Open Quantum Materials Database", "slab": {"atoms": 80, "thickness_A": 12.8, "surface_cell": {"a": 6.01, "b": 13.64, "gamma": 83.7}}}, "ground_state": {"method": "r²SCAN", "program": "dft", "energy_above_hull_meV_per_atom": 39, "magnetic_order": "none"}, "notes_on_the_results": {"notes": ["Relaxing moves Zn atoms by up to 1.3 Å, so the values are of a face that has rearranged, and may no longer end as it was cut.", "Another cut of this face gives 1.99 J/m², as the mean of its two sides.", "The remaining notes are on the crystal's structure and ground state.", "The crystal lies 39 meV per atom above another structure of this formula, one from the Materials Project in space group Cmcm."]}, "run_times": {"this_property": ["The learned potential PET-OMat, first guess at the structure, which DFT may not use (8 atoms): 8 s on 4 vCPUs (AMD EPYC).", "The learned potential PET-OMat, screening and relaxations of candidate slabs, 3 runs (at most 112 atoms): from 66 s (1 face) to 2.8 min (13 faces) on 16 vCPUs, summing to 5.6 min.", "r²SCAN relaxation in a fixed cell (8 atoms, 144 k-points, cell with vacuum, 5 steps): 24 s on 4 vCPUs (AMD EPYC).", "r²SCAN relaxation in a fixed cell, 4 runs (cell with vacuum): from 5.6 min (64 atoms, 18 k-points, 8 steps) to 25 min (80 atoms, 18 k-points, 8 steps) on 16 vCPUs, summing to 45 min.", "r²SCAN single point, 4 runs (8 atoms): from 9 s (1,620 k-points) to 76 s (1,872 k-points) on 4 vCPUs (AMD EPYC), summing to 2.4 min.", "r²SCAN single point, 6 runs: from 61 s (16 atoms, 936 k-points) to 11 min (80 atoms, 36 k-points, cell with vacuum) on 16 vCPUs, summing to 30 min.", "Together these used 22 vCPU-hours.", "These runs were for 5 cuts of its faces together."]}}